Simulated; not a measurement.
{"formula": "Cu2AlBSe4", "space_group": "I-4", "property": "Seebeck coefficient against doping and temperature", "of": {"carriers": "holes"}, "method": {"name": "Boltzmann equation at a constant relaxation time, on r²SCAN's bands with spin–orbit coupling", "program": "The DFT code and BoltzTraP2 26.3.1"}, "notes": ["BoltzTraP2 interpolated the bands from 282 k-points that symmetry leaves distinct, and misses further points near the edges by about 1 meV.", "Each mass is that of one parabolic band with as many holes and the same conductivity or Seebeck coefficient.", "The values without an axis are for grains of all orientations side by side.", "While one sign of carrier conducts, the coefficient depends on how the relaxation time changes with energy, and not on its length. The second set of values has scattering in proportion to the density of states, which in doped crystals missed measurements by more, nearly always falling short, and sometimes had the wrong sign.", "Doping only moves the Fermi level in the static crystal's bands, which is crude at 10²¹ per cm³. Phonon drag and polarons are left out, and whether the crystal can be so doped or so heated isn't calculated.", "The remaining notes are on the crystal's structure and ground state.", "r²SCAN puts Cu's and Ag's filled d levels too high, so such a compound's gap is typically 0.6 to 1.1 eV too narrow, and can close."], "caution": "Some of these results are doubtful; see the notes after them.", "values": {"net_doping_per_cm3": [1e+18, 1e+19, 1e+20, 1e+21], "seebeck_coefficient_microvolt_per_K": {"300 K": [503, 314, 166, 80], "600 K": [670, 473, 288, 141], "900 K": [751, 553, 359, 183]}, "seebeck_coefficient_with_scattering_by_density_of_states_microvolt_per_K": {"300 K": [389, 200, 62, 8], "600 K": [529, 333, 153, 36], "900 K": [620, 422, 231, 79]}, "seebeck_coefficient_by_axis_microvolt_per_K": {"a": {"300 K": [520, 328, 171, 81], "600 K": [676, 479, 292, 144], "900 K": [756, 558, 363, 186]}, "c": {"300 K": [481, 293, 158, 80], "600 K": [659, 463, 281, 137], "900 K": [743, 546, 352, 177]}}, "conductivity_over_relaxation_time_1e18_per_ohm_m_s": {"300 K": [0.035, 0.34, 3.0, 23], "600 K": [0.026, 0.26, 2.5, 20], "900 K": [0.019, 0.19, 1.9, 16]}, "conductivity_over_relaxation_time_by_axis_1e18_per_ohm_m_s": {"a": {"300 K": [0.03, 0.3, 2.9, 22], "600 K": [0.024, 0.24, 2.3, 19], "900 K": [0.019, 0.19, 1.8, 16]}, "c": {"300 K": [0.044, 0.42, 3.3, 25], "600 K": [0.029, 0.28, 2.7, 21], "900 K": [0.021, 0.21, 2.0, 17]}}, "undoped_seebeck_coefficient_microvolt_per_K": {"900 K": -616}, "undoped_seebeck_coefficient_with_scattering_by_density_of_states_microvolt_per_K": {"900 K": -952}, "undoped_seebeck_coefficient_by_axis_microvolt_per_K": {"a": {"900 K": -648}, "c": {"900 K": -549}}, "undoped_conductivity_over_relaxation_time_1e18_per_ohm_m_s": {"900 K": 8.5e-05}, "undoped_conductivity_over_relaxation_time_by_axis_1e18_per_ohm_m_s": {"a": {"900 K": 8.7e-05}, "c": {"900 K": 8.2e-05}}, "undoped_carriers_of_each_sign_per_cm3": {"900 K": 1000000000000000.0}, "fermi_level_below_the_valence_band_top_eV": {"300 K": [-0.08, -0.01, 0.06, 0.2], "600 K": [-0.24, -0.12, 0.0, 0.16], "900 K": [-0.45, -0.27, -0.09, 0.11]}, "conductivity_mass_in_electron_masses": {"300 K": [0.82, 0.83, 0.93, 1.2], "600 K": [1.1, 1.1, 1.1, 1.4], "900 K": [1.5, 1.5, 1.5, 1.7]}, "seebeck_mass_in_electron_masses": {"300 K": [1.1, 1.1, 1.5, 2.8], "600 K": [2.0, 2.0, 2.1, 2.8], "900 K": [2.5, 2.5, 2.5, 2.8]}, "highest_power_factor_over_relaxation_time_1e10_W_per_m_K2_s": {"300 K": 15, "600 K": 39, "900 K": 54}, "doping_at_that_power_factor_per_cm3": {"300 K": 1e+21, "600 K": 1e+21, "900 K": 1e+21}, "seebeck_coefficient_at_that_power_factor_microvolt_per_K": {"300 K": 80, "600 K": 141, "900 K": 183}, "with_a_coefficient_of_at_least_100_microvolt_per_K": {"highest_power_factor_over_relaxation_time_1e10_W_per_m_K2_s": {"300 K": 14}, "doping_at_that_power_factor_per_cm3": {"300 K": 5e+20}, "seebeck_coefficient_at_that_power_factor_microvolt_per_K": {"300 K": 101}}, "gap_of_these_bands_eV": 1.8}, "structure": {"cell": {"a": 5.424, "c": 10.442}, "sites": [["Cu", "2a", 0, 0, 0], ["Cu", "2c", 0, 0.5, 0.25], ["Al", "2b", 0, 0, 0.5], ["B", "2d", 0, 0.5, 0.75], ["Se", "8g", 0.222, 0.2754, 0.8645]], "relaxed_in": "r²SCAN", "starting_structure": "a calculated one from the Open Quantum Materials Database"}, "ground_state": {"method": "r²SCAN", "program": "dft", "energy_above_hull_meV_per_atom": 35, "magnetic_order": "none"}, "notes_on_the_results": {"notes": ["The bands have a gap of 1.80 eV, against a gap of 1.83 eV without spin–orbit coupling.", "Within 0.3 eV of their top, the valence bands have maxima at Γ (one valley), at Γ (one valley, 0.14 eV lower), at a point near k = (0.01, 0.56, 0) (4 valleys, in one spin–orbit branch, 0.24 eV lower), at Γ (one valley, 0.25 eV lower) and further off at other points. Here k is in the reciprocal axes of the conventional cell. Valleys with a barrier of under 15 meV between them count as one. Where the coupling parts the spins, a valley that is named for a point may lie beside it.", "The undoped values hang on the gap, and the coefficient above all on the assumption that electrons and holes have the same relaxation time. At 900 K they hold only for a perfect crystal, since a real one's defects can outnumber so few carriers. At 900 K the coefficient can be tens of μV/K off, since the sums count no state over 18 kT from the Fermi level. At 300 and 600 K the gap is too wide for the sums to give them.", "The highest power factor is sought among the dopings of 10¹⁷ to 10²¹ per cm³ that give the coefficient the carriers' own sign, and leave the Fermi level within 0.5 eV of the gap. At 300, 600 and 900 K it is still rising at one of those limits. At 300 K its coefficient is under 100 μV/K in size, so the carriers' own conduction of heat would leave a poor thermoelectric."], "on_the_method": {"known_error": "In our only tests with gaps over 1 eV in r²SCAN, on three oxides and TiCoSb, whose gaps reach 2.2 eV, it fell short of all 14 measured coefficients, typically by a third."}}, "run_times": {"this_property": ["r²SCAN+SOC single point with band energies, 3 runs (8 atoms, 75 k-points): from 15 s (bands at 39 k-points) to 42 s (bands at 151 k-points) on 16 vCPUs (AMD EPYC), summing to 90 s.", "r²SCAN+SOC single point with band energies (8 atoms, 75 k-points, bands at 3 k-points): 23 s on 4 vCPUs (AMD EPYC).", "BoltzTraP2, band interpolation and Boltzmann transport (8 atoms, 18 bands, 282 irreducible k-points): 25 s on 4 vCPUs (AMD EPYC).", "BoltzTraP2, band interpolation and search for valleys (8 atoms, 18 bands, 282 irreducible k-points): 22 s on 4 vCPUs (AMD EPYC).", "Together these used 29 vCPU-minutes."]}}